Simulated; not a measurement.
{"series": "Responses to fields and strains: Al0.75Sc0.25N with n Ca on cation sites and n O on anion sites, in a cell of 48 formula units, stress-free", "what_changes": "the number n", "about": "These values are gathered from the members' own records, and the series may have further members that aren't given here. A pair of members is compared in the methods that have both. The methods disagree on it if two put it in opposite orders, each by more than any stated margin, and it's otherwise too close to tell if one is within that margin. Signs are counted likewise. A percentage is null where the mean size is within the margin. Agreement between methods doesn't show that they're right.", "quantities": [{"quantity": "the wurtzite phase's static permittivity along c", "methods_and_checks": ["DFT, for one domain at 0 K, from structures that the learned potential PET-MAD proposed. Each functional has its own relaxations. Against measurements, the static permittivity of stress-free cells in r²SCAN+rVV10 had errors of −35 to +15% (9 values) in AlN and its alloys."], "members": [{"member": "n = 0 (Al36Sc12N48)", "r²SCAN+rVV10": 11.97, "r²SCAN": 11.98, "PBEsol": 12.8, "LDA": 12.58, "HSE06": 11.86}, {"member": "n = 1 (Al35Sc12CaN47O)", "r²SCAN+rVV10": 12.23, "r²SCAN": 12.25, "PBEsol": 13.09, "LDA": 12.87, "HSE06": 12.13}, {"member": "n = 2 (Al34Sc12Ca2N46O2)", "r²SCAN+rVV10": 12.42, "r²SCAN": 12.46, "PBEsol": 13.35, "LDA": 13.11, "HSE06": 12.33}], "agreement": {"margin": 0.05, "all methods": {"on_each_member's_sign": {"agree": 3, "disagree": 0}, "on_each_pair's_order": {"agree": 3, "disagree": 0}}, "r²SCAN against r²SCAN+rVV10": {"on_each_member's_sign": {"agree": 3, "disagree": 0}, "on_each_pair's_order": {"agree": 3, "disagree": 0}, "mean_difference": 0.0233, "mean_absolute_difference_as_percent_of_the_mean_size": 0.2, "mean_absolute_difference_in_changes_between_members_as_percent_of_their_mean_size": 6.7}, "PBEsol against r²SCAN+rVV10": {"on_each_member's_sign": {"agree": 3, "disagree": 0}, "on_each_pair's_order": {"agree": 3, "disagree": 0}, "mean_difference": 0.873, "mean_absolute_difference_as_percent_of_the_mean_size": 7.2, "mean_absolute_difference_in_changes_between_members_as_percent_of_their_mean_size": 22.2}, "LDA against r²SCAN+rVV10": {"on_each_member's_sign": {"agree": 3, "disagree": 0}, "on_each_pair's_order": {"agree": 3, "disagree": 0}, "mean_difference": 0.647, "mean_absolute_difference_as_percent_of_the_mean_size": 5.3, "mean_absolute_difference_in_changes_between_members_as_percent_of_their_mean_size": 17.8}, "HSE06 against r²SCAN+rVV10": {"on_each_member's_sign": {"agree": 3, "disagree": 0}, "on_each_pair's_order": {"agree": 3, "disagree": 0}, "mean_difference": -0.1, "mean_absolute_difference_as_percent_of_the_mean_size": 0.8, "mean_absolute_difference_in_changes_between_members_as_percent_of_their_mean_size": 4.4}}}, {"quantity": "the wurtzite phase's e33, in C/m²", "methods_and_checks": ["DFT, for one domain at 0 K, from structures that the learned potential PET-MAD proposed. Each functional has its own relaxations. Against measurements, the constants e of stress-free cells in r²SCAN+rVV10 had errors of −13 to +24% (14 values) in AlN and its alloys."], "members": [{"member": "n = 0 (Al36Sc12N48)", "r²SCAN+rVV10": 2.25, "r²SCAN": 2.17, "PBEsol": 2.36, "LDA": 2.49, "HSE06": 2.27}, {"member": "n = 1 (Al35Sc12CaN47O)", "r²SCAN+rVV10": 2.3, "r²SCAN": 2.23, "PBEsol": 2.41, "LDA": 2.54, "HSE06": 2.31}, {"member": "n = 2 (Al34Sc12Ca2N46O2)", "r²SCAN+rVV10": 2.23, "r²SCAN": 2.15, "PBEsol": 2.37, "LDA": 2.51, "HSE06": 2.24}], "agreement": {"margin": 0.015, "all methods": {"on_each_member's_sign": {"agree": 3, "disagree": 0}, "on_each_pair's_order": {"agree": 2, "disagree": 1}}, "r²SCAN against r²SCAN+rVV10": {"on_each_member's_sign": {"agree": 3, "disagree": 0}, "on_each_pair's_order": {"agree": 3, "disagree": 0}, "mean_difference": -0.0767, "mean_absolute_difference_as_percent_of_the_mean_size": 3.4, "mean_absolute_difference_in_changes_between_members_as_percent_of_their_mean_size": 14.3}, "PBEsol against r²SCAN+rVV10": {"on_each_member's_sign": {"agree": 3, "disagree": 0}, "on_each_pair's_order": {"agree": 2, "disagree": 0, "too_close_to_tell": 1}, "mean_difference": 0.12, "mean_absolute_difference_as_percent_of_the_mean_size": 5.3, "mean_absolute_difference_in_changes_between_members_as_percent_of_their_mean_size": 42.9}, "LDA against r²SCAN+rVV10": {"on_each_member's_sign": {"agree": 3, "disagree": 0}, "on_each_pair's_order": {"agree": 2, "disagree": 1}, "mean_difference": 0.253, "mean_absolute_difference_as_percent_of_the_mean_size": 11.2, "mean_absolute_difference_in_changes_between_members_as_percent_of_their_mean_size": 57.1}, "HSE06 against r²SCAN+rVV10": {"on_each_member's_sign": {"agree": 3, "disagree": 0}, "on_each_pair's_order": {"agree": 3, "disagree": 0}, "mean_difference": 0.0133, "mean_absolute_difference_as_percent_of_the_mean_size": 0.6, "mean_absolute_difference_in_changes_between_members_as_percent_of_their_mean_size": 14.3}}}, {"quantity": "the wurtzite phase's d33 with its plane clamped, in pm/V", "methods_and_checks": ["DFT, for one domain at 0 K, from structures that the learned potential PET-MAD proposed. Each functional has its own relaxations. Against measurements, the constants d of stress-free cells in r²SCAN+rVV10 had errors of −22 to +28% (9 values) in AlN and its alloys."], "members": [{"member": "n = 0 (Al36Sc12N48)", "r²SCAN+rVV10": 9.06, "r²SCAN": 8.66, "PBEsol": 10.55, "LDA": 10.84, "HSE06": 9.2}, {"member": "n = 1 (Al35Sc12CaN47O)", "r²SCAN+rVV10": 9.53, "r²SCAN": 9.18, "PBEsol": 11.12, "LDA": 11.37, "HSE06": 9.68}, {"member": "n = 2 (Al34Sc12Ca2N46O2)", "r²SCAN+rVV10": 9.47, "r²SCAN": 9.07, "PBEsol": 11.3, "LDA": 11.62, "HSE06": 9.64}], "agreement": {"margin": 0.05, "all methods": {"on_each_member's_sign": {"agree": 3, "disagree": 0}, "on_each_pair's_order": {"agree": 2, "disagree": 1}}, "r²SCAN against r²SCAN+rVV10": {"on_each_member's_sign": {"agree": 3, "disagree": 0}, "on_each_pair's_order": {"agree": 3, "disagree": 0}, "mean_difference": -0.383, "mean_absolute_difference_as_percent_of_the_mean_size": 4.1, "mean_absolute_difference_in_changes_between_members_as_percent_of_their_mean_size": 10.6}, "PBEsol against r²SCAN+rVV10": {"on_each_member's_sign": {"agree": 3, "disagree": 0}, "on_each_pair's_order": {"agree": 2, "disagree": 1}, "mean_difference": 1.64, "mean_absolute_difference_as_percent_of_the_mean_size": 17.5, "mean_absolute_difference_in_changes_between_members_as_percent_of_their_mean_size": 72.3}, "LDA against r²SCAN+rVV10": {"on_each_member's_sign": {"agree": 3, "disagree": 0}, "on_each_pair's_order": {"agree": 2, "disagree": 1}, "mean_difference": 1.92, "mean_absolute_difference_as_percent_of_the_mean_size": 20.6, "mean_absolute_difference_in_changes_between_members_as_percent_of_their_mean_size": 78.7}, "HSE06 against r²SCAN+rVV10": {"on_each_member's_sign": {"agree": 3, "disagree": 0}, "on_each_pair's_order": {"agree": 2, "disagree": 0, "too_close_to_tell": 1}, "mean_difference": 0.153, "mean_absolute_difference_as_percent_of_the_mean_size": 1.6, "mean_absolute_difference_in_changes_between_members_as_percent_of_their_mean_size": 6.4}}}, {"quantity": "the wurtzite phase's thickness coupling kt², in %", "methods_and_checks": ["DFT, for one domain at 0 K, from structures that the learned potential PET-MAD proposed. Each functional has its own relaxations. Against measurements, the coupling of stress-free cells in r²SCAN+rVV10 had errors of −4 to +94% (7 values) in AlN and its alloys."], "members": [{"member": "n = 0 (Al36Sc12N48)", "r²SCAN+rVV10": 16.1, "r²SCAN": 15.0, "PBEsol": 18.0, "LDA": 19.5, "HSE06": 16.6}, {"member": "n = 1 (Al35Sc12CaN47O)", "r²SCAN+rVV10": 16.8, "r²SCAN": 15.8, "PBEsol": 18.8, "LDA": 20.2, "HSE06": 17.2}, {"member": "n = 2 (Al34Sc12Ca2N46O2)", "r²SCAN+rVV10": 16.1, "r²SCAN": 15.0, "PBEsol": 18.5, "LDA": 20.1, "HSE06": 16.5}], "agreement": {"margin": 0.15, "all methods": {"on_each_member's_sign": {"agree": 3, "disagree": 0}, "on_each_pair's_order": {"agree": 1, "disagree": 0, "too_close_to_tell": 2}}, "r²SCAN against r²SCAN+rVV10": {"on_each_member's_sign": {"agree": 3, "disagree": 0}, "on_each_pair's_order": {"agree": 2, "disagree": 0, "too_close_to_tell": 1}, "mean_difference": -1.07, "mean_absolute_difference_as_percent_of_the_mean_size": 6.5, "mean_absolute_difference_in_changes_between_members_as_percent_of_their_mean_size": 14.3}, "PBEsol against r²SCAN+rVV10": {"on_each_member's_sign": {"agree": 3, "disagree": 0}, "on_each_pair's_order": {"agree": 2, "disagree": 0, "too_close_to_tell": 1}, "mean_difference": 2.1, "mean_absolute_difference_as_percent_of_the_mean_size": 12.9, "mean_absolute_difference_in_changes_between_members_as_percent_of_their_mean_size": 71.4}, "LDA against r²SCAN+rVV10": {"on_each_member's_sign": {"agree": 3, "disagree": 0}, "on_each_pair's_order": {"agree": 1, "disagree": 0, "too_close_to_tell": 2}, "mean_difference": 3.6, "mean_absolute_difference_as_percent_of_the_mean_size": 22.0, "mean_absolute_difference_in_changes_between_members_as_percent_of_their_mean_size": 85.7}, "HSE06 against r²SCAN+rVV10": {"on_each_member's_sign": {"agree": 3, "disagree": 0}, "on_each_pair's_order": {"agree": 2, "disagree": 0, "too_close_to_tell": 1}, "mean_difference": 0.433, "mean_absolute_difference_as_percent_of_the_mean_size": 2.7, "mean_absolute_difference_in_changes_between_members_as_percent_of_their_mean_size": 14.3}}}, {"quantity": "the wurtzite phase's C33, in GPa", "methods_and_checks": ["DFT, for one domain at 0 K, from structures that the learned potential PET-MAD proposed. Each functional has its own relaxations. Against measurements, the stiffness of stress-free cells in r²SCAN+rVV10 had errors of −16 to +14% (19 values) in AlN and its alloys."], "members": [{"member": "n = 0 (Al36Sc12N48)", "r²SCAN+rVV10": 248.0, "r²SCAN": 251.0, "PBEsol": 224.0, "LDA": 230.0, "HSE06": 246.0}, {"member": "n = 1 (Al35Sc12CaN47O)", "r²SCAN+rVV10": 241.0, "r²SCAN": 242.0, "PBEsol": 217.0, "LDA": 223.0, "HSE06": 239.0}, {"member": "n = 2 (Al34Sc12Ca2N46O2)", "r²SCAN+rVV10": 235.0, "r²SCAN": 237.0, "PBEsol": 210.0, "LDA": 216.0, "HSE06": 233.0}], "agreement": {"margin": 1.5, "all methods": {"on_each_member's_sign": {"agree": 3, "disagree": 0}, "on_each_pair's_order": {"agree": 3, "disagree": 0}}, "r²SCAN against r²SCAN+rVV10": {"on_each_member's_sign": {"agree": 3, "disagree": 0}, "on_each_pair's_order": {"agree": 3, "disagree": 0}, "mean_difference": 2.0, "mean_absolute_difference_as_percent_of_the_mean_size": 0.8, "mean_absolute_difference_in_changes_between_members_as_percent_of_their_mean_size": 15.4}, "PBEsol against r²SCAN+rVV10": {"on_each_member's_sign": {"agree": 3, "disagree": 0}, "on_each_pair's_order": {"agree": 3, "disagree": 0}, "mean_difference": -24.3, "mean_absolute_difference_as_percent_of_the_mean_size": 10.1, "mean_absolute_difference_in_changes_between_members_as_percent_of_their_mean_size": 7.7}, "LDA against r²SCAN+rVV10": {"on_each_member's_sign": {"agree": 3, "disagree": 0}, "on_each_pair's_order": {"agree": 3, "disagree": 0}, "mean_difference": -18.3, "mean_absolute_difference_as_percent_of_the_mean_size": 7.6, "mean_absolute_difference_in_changes_between_members_as_percent_of_their_mean_size": 7.7}, "HSE06 against r²SCAN+rVV10": {"on_each_member's_sign": {"agree": 3, "disagree": 0}, "on_each_pair's_order": {"agree": 3, "disagree": 0}, "mean_difference": -2.0, "mean_absolute_difference_as_percent_of_the_mean_size": 0.8, "mean_absolute_difference_in_changes_between_members_as_percent_of_their_mean_size": 0.0}}}]}